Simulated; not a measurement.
{"formula": "Pb4ZrTi3O12", "space_group": "I4mm", "property": "pair of antisites", "of": {"defect": "Ti and Zr on each other's sites", "charge": 0}, "method": {"name": "r²SCAN supercell, relaxed in a fixed cell", "program": "dft", "known_error": "It wasn't checked against measurement; in seven tests a larger cell changed it by up to 0.34 eV, and may change it by more where the two atoms aren't neighbours or leave their sites."}, "notes": ["Two nearby atoms of unlike elements, from among Pb, Ti and Zr, were exchanged in a supercell of 80 atoms that repeats every 11.1 Å, and all atoms were relaxed in the fixed cell.", "Only the neutral defect was calculated, though in a crystal with a gap a charged one may cost less.", "An element's sites are numbered in the order in which the structure lists them.", "The values leave out spin–orbit coupling.", "The remaining notes are on the crystal's structure and ground state.", "The gap in r²SCAN is typically 20 to 30% too narrow, by our tests."], "values": {"energy_to_exchange_two_nearby_atoms_eV": -0.12}, "structure": {"cell": {"a": 7.869, "c": 8.669}, "sites": [["Pb", "8c", 0.241, 0.241, 0], ["Zr", "2a", 0, 0, 0.2853], ["Ti", "2a", 0, 0, 0.7703], ["Ti", "4b", 0, 0.5, 0.2744], ["O", "2a", 0, 0, 0.0594], ["O", "2a", 0, 0, 0.5675], ["O", "4b", 0, 0.5, 0.0734], ["O", "8d", 0.2482, 0, 0.8185], ["O", "8d", 0.2601, 0, 0.3261]], "relaxed_in": "r²SCAN", "starting_structure": "an ordered model of a disordered alloy, made by putting other elements into a structure from the Materials Project or the Crystallography Open Database and relaxing it with the learned potential PET-OMat"}, "ground_state": {"method": "r²SCAN", "program": "dft", "energy_above_hull_meV_per_atom": 17, "magnetic_order": "none"}, "notes_on_the_results": {"notes": ["The cheapest pair is Ti1–Zr (4.20 Å), whose exchange takes −0.12 eV. Since that is below zero, the crystal is lower with some atoms exchanged than in this order.", "The mean distance to the atoms that were nearest to each site goes from 1.76 to 1.95 Å with Zr on Ti1's site (1 O) and from 2.05 to 1.95 Å with Ti on Zr's site (5 O, which end at 1.77 to 1.99 Å).", "The crystal's gap in r²SCAN is 2.42 eV, and the swap leaves no level deep in it, and no free electrons or holes.", "A learned potential (PET-OMat) gave DFT its first guesses, and found no other low minimum by pushing the atoms around this pair, leaving aside any in which it goes back. Also relaxed: Ti1–Zr (4.46 Å), 0.01 eV higher; Ti2–Zr (3.94 Å), 0.16 eV higher. Further pairs were relaxed only with that potential, which puts Pb–Ti2 (3.66 Å), Pb–Zr (3.43 Å), Pb–Zr (3.65 Å) and 3 more higher, though it can misrank them."]}, "run_times": {"this_property": ["The learned potential PET-OMat, relaxations of a supercell with an antisite pair (80 atoms, 9 defect positions): 85 s on 16 vCPUs (AMD EPYC).", "r²SCAN relaxation in a fixed cell, 4 runs (80 atoms, 2×2×2 k-mesh, 6 steps): 22 to 35 s each on 16 vCPUs (AMD EPYC), summing to 1.9 min.", "r²SCAN single point, 8 runs (80 atoms): from 24 s (16 k-points) to 47 s (2×2×2 k-mesh, spin-polarised) on 16 vCPUs (AMD EPYC), summing to 4.2 min.", "r²SCAN single point, 2 runs (20 atoms): 10 s (32 k-points) and 22 s (4×4×4 k-mesh) on 4 vCPUs (AMD EPYC).", "Together these used 2.1 vCPU-hours.", "Its runs, timed or not, include those on the perfect crystal."]}}